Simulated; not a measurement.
{"formula": "ZnIn2SnSb4", "space_group": "I-42m", "property": "shifts of the vibrations at Γ with pressure", "method": {"name": "harmonic modes at Γ, from force constants by displacements in r²SCAN+rVV10, in cells with 1% less and more volume, with the shape and atoms relaxed", "program": "The DFT code, with our own scripts for the modes and their slopes", "known_error": "In our tests on 14 insulators without moments, half of 62 measured slopes, all under 10 cm⁻¹ per GPa, were met within 0.4, and nine in ten within 1.1."}, "notes": ["A Grüneisen parameter is −d ln ν/d ln V, and a slope is that times the frequency over the bulk modulus, both at zero pressure and 0 K.", "Under 50 cm⁻¹ neither a Grüneisen parameter nor a slope counts as a value, since a small error in the forces can change them much.", "In our tests, two codes' Grüneisen parameters differed by up to 0.15 for lines above 170 cm⁻¹, and mostly by up to 0.4 for those from 90 to 150, and none under 90 was compared. For a line near 90 cm⁻¹ that pressure softens fast, they were −5.9 and −4.4.", "Polar modes are taken at their transverse frequencies.", "The values leave out spin–orbit coupling.", "The remaining notes are on the crystal's structure and ground state.", "With spin–orbit coupling a gap in r²SCAN+rVV10 is usually too narrow, so it needn't be nearer the real one than the gap without."], "caution": "The crystal's structure or ground state is in some doubt; see the notes after the results.", "values": {"highest_mode_slope_cm-1_per_GPa": 7.2, "highest_mode_gruneisen_parameter": 1.76, "least_gruneisen_parameter_of_modes_from_50_cm-1": -0.5, "modes": [{"frequency_cm-1": 42, "symmetry": "E", "allowed_in": "Raman and infrared", "gruneisen_parameter": null, "slope_cm-1_per_GPa": null, "kinetic_energy_and_motion": "Sb 48%, In 27%"}, {"frequency_cm-1": 56, "symmetry": "B1", "allowed_in": "Raman", "gruneisen_parameter": -0.5, "slope_cm-1_per_GPa": -0.5, "kinetic_energy_and_motion": "In 61%, Sb 39%"}, {"frequency_cm-1": 64, "symmetry": "E", "allowed_in": "Raman and infrared", "gruneisen_parameter": -0.5, "slope_cm-1_per_GPa": -0.7, "kinetic_energy_and_motion": "Sb 48%, In 33%"}, {"frequency_cm-1": 64, "symmetry": "B2", "allowed_in": "Raman and infrared", "gruneisen_parameter": -0.5, "slope_cm-1_per_GPa": -0.7, "kinetic_energy_and_motion": "Sb 45%, Sn 29%, Zn 26%"}, {"frequency_cm-1": 130, "symmetry": "A1", "allowed_in": "Raman", "gruneisen_parameter": 1.4, "slope_cm-1_per_GPa": 4.0, "kinetic_energy_and_motion": "Sb 100%"}, {"frequency_cm-1": 135, "symmetry": "A2", "allowed_in": "neither Raman nor infrared", "gruneisen_parameter": 1.3, "slope_cm-1_per_GPa": 3.7, "kinetic_energy_and_motion": "Sb 100%; stretches In–Sb"}, {"frequency_cm-1": 143, "symmetry": "E", "allowed_in": "Raman and infrared", "gruneisen_parameter": 1.4, "slope_cm-1_per_GPa": 4.1, "kinetic_energy_and_motion": "In 50%, Zn 30%, Sn 17%"}, {"frequency_cm-1": 148, "symmetry": "A1", "allowed_in": "Raman", "gruneisen_parameter": 1.3, "slope_cm-1_per_GPa": 4.2, "kinetic_energy_and_motion": "Sb 100%"}, {"frequency_cm-1": 161, "symmetry": "B2", "allowed_in": "Raman and infrared", "gruneisen_parameter": 1.1, "slope_cm-1_per_GPa": 3.9, "kinetic_energy_and_motion": "In 56%, Sn 25%, Zn 16%; stretches In–Sb"}, {"frequency_cm-1": 176, "symmetry": "E", "allowed_in": "Raman and infrared", "gruneisen_parameter": 1.55, "slope_cm-1_per_GPa": 5.8, "kinetic_energy_and_motion": "Sb 53%, In 33%; stretches In–Sb"}, {"frequency_cm-1": 178, "symmetry": "B2", "allowed_in": "Raman and infrared", "gruneisen_parameter": 1.42, "slope_cm-1_per_GPa": 5.3, "kinetic_energy_and_motion": "Sb 56%, Sn 31%"}, {"frequency_cm-1": 179, "symmetry": "E", "allowed_in": "Raman and infrared", "gruneisen_parameter": 1.69, "slope_cm-1_per_GPa": 6.4, "kinetic_energy_and_motion": "Sb 50%, In 23%, Sn 16%; stretches In–Sb"}, {"frequency_cm-1": 186, "symmetry": "B1", "allowed_in": "Raman", "gruneisen_parameter": 1.53, "slope_cm-1_per_GPa": 6.0, "kinetic_energy_and_motion": "Sb 61%, In 39%; stretches In–Sb"}, {"frequency_cm-1": 187, "symmetry": "E", "allowed_in": "Raman and infrared", "gruneisen_parameter": 1.61, "slope_cm-1_per_GPa": 6.4, "kinetic_energy_and_motion": "Sb 44%, Zn 31%, Sn 16%; stretches Zn–Sb"}, {"frequency_cm-1": 193, "symmetry": "B2", "allowed_in": "Raman and infrared", "gruneisen_parameter": 1.76, "slope_cm-1_per_GPa": 7.2, "kinetic_energy_and_motion": "Zn 48%, Sb 43%; stretches Zn–Sb"}], "bulk_modulus_GPa": 47, "percent_change_of_axes_for_1_percent_of_volume": {"a": 0.34, "c": 0.32}}, "structure": {"cell": {"a": 6.397, "c": 12.844}, "sites": [["Zn", "2a", 0, 0, 0], ["In", "4d", 0, 0.5, 0.25], ["Sn", "2b", 0, 0, 0.5], ["Sb", "8i", 0.2374, 0.2374, 0.12]], "relaxed_in": "r²SCAN+rVV10", "starting_structure": "a calculated one, made by putting other elements into a structure from the Materials Project or the Crystallography Open Database and relaxing it with the learned potential PET-OMat"}, "ground_state": {"method": "r²SCAN+rVV10", "program": "dft", "energy_above_hull_meV_per_atom": 5, "magnetic_order": "none"}, "notes_on_the_results": {"notes": ["A separate calculation of its harmonic spectrum, by frozen waves, found no imaginary mode at its own wavevectors.", "The remaining notes are on the crystal's structure and ground state.", "In r²SCAN+rVV10, a gap as narrow as this crystal's is often half the real one, or less."]}, "run_times": {"this_property": ["r²SCAN+rVV10 relaxation in a fixed cell, 5 runs (8 atoms, 147 k-points): from 8 s to 16 s (both of those: 2 steps) on 16 vCPUs (AMD EPYC), summing to 58 s.", "r²SCAN+rVV10 finite-difference Γ-point phonons with their ground state, 4 runs (8 atoms): from 70 s (147 k-points) to 5.2 min (600 k-points) on 16 vCPUs (AMD EPYC), summing to 14 min.", "Together these used 3.9 vCPU-hours."]}}